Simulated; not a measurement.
{"formula": "Ga5As3S3", "space_group": "Pmm2", "property": "point defect", "of": {"defect": "N on S's site", "site": ["S", "2h", 0.5, 0.3401, 0.2738]}, "method": {"name": "HSE06 supercell at one k-point, with the atoms held where r²SCAN left them after a search in PBEsol, and corrected for its size", "program": "VASP 6.6.1, with our DFT code for the band gap and the permittivities, and pydefect 0.10.1 for the correction", "known_error": "Only two deep acceptors' levels were checked, which were 0.06 and 0.13 eV deeper than measured; it binds localised holes less deeply than our study in r²SCAN, by up to 2 eV in the widest gaps."}, "notes": ["Charges from +1 to −1 were calculated, in a supercell of 55 atoms whose images lie 9.6 Å apart. There, at one mean-value k-point, away from Γ, VASP relaxed eleven defect structures with PBEsol, and then, with r²SCAN, the best at each charge that the defect held. A relaxation stops, often at its first step in the second functional, once it is predicted to gain under 4 meV more in the first or 8 meV in the second, and that gain is counted. One that runs out of steps may have up to 50 meV left. The size correction (after Kumagai and Oba) uses a static permittivity of 10.2 to 12.7 by axis. Of two sites it is on the one that is lowest at a charge of −1, by 1.08 eV in PBEsol. Its other charges were started only there, and on another site its levels may differ.", "Only the nearest neighbours are listed, so longer bonds may be left out.", "A shallow level's depth isn't the hybrid's own, since the model takes its mass and permittivity from the study in r²SCAN.", "The remaining notes are on the crystal's structure and ground state.", "The gap in r²SCAN is typically 20 to 30% too narrow, by our tests."], "values": {"host_band_gap_eV": 1.71, "stable_charges": [0, -1], "further_charges_may_be_stable": true, "transition_levels": [{"charges": "0/-1", "above_valence_band_eV": 0.03, "below_conduction_band_eV": 1.68, "kind": "shallow acceptor"}]}, "structure": {"cell": {"a": 3.884, "b": 11.606, "c": 5.577}, "sites": [["Ga", "1a", 0, 0, 0], ["Ga", "2g", 0, 0.3454, 0.0274], ["Ga", "2h", 0.5, 0.1748, 0.5042], ["As", "1c", 0.5, 0, 0.2597], ["As", "2g", 0, 0.1767, 0.7627], ["S", "1b", 0, 0.5, 0.7964], ["S", "2h", 0.5, 0.3401, 0.2738]], "relaxed_in": "r²SCAN", "starting_structure": "a calculated one, made by putting other elements into a structure from the Materials Project or the Crystallography Open Database and relaxing it with the learned potential PET-OMat"}, "ground_state": {"method": "r²SCAN", "program": "our DFT code", "energy_above_hull_meV_per_atom": 20, "magnetic_order": "none"}, "notes_on_the_results": {"notes": ["VASP then ran HSE06 on two of the defect's structures and on the perfect cell, with the atoms held. Those are the states that were stable in r²SCAN or might become so, and the hybrid hasn't tested any other charge. The valence-band top is the perfect cell's highest level, moved by r²SCAN's step from its k-point to the true top, and the gap of 1.7 eV is HSE06's by our DFT code.", "As the Fermi level rises through the gap, the defect's charge goes from 0 to −1. (0/−1) is shallow: no deeper state of its hole was found, and a hydrogen-like model with a calculated band mass of 0.29 free-electron masses binds it by roughly 0.032 eV. No positive state was found to be stable in the gap (but no starting structure put a second hole into the first one's distortion).", "Counting from the valence-band top, the study from r²SCAN's energies, in the same gap, has (0/−1) at 0.05 eV. That study's energy at a charge of 0 isn't plain r²SCAN's, whose self-interaction tends to spread a carrier. The trapped hole's energy is taken from its orbital, as calculated in the same structure without that carrier.", "At a charge of −1, it has 3 Ga at 1.89 to 1.92 Å, where S had 3 Ga at 2.31 to 2.38 Å, and lies 0.4 Å off the site."]}, "run_times": {"this_property": ["Our DFT code, r²SCAN single point (11 atoms, 32 k-points): 12 s on 4 vCPUs (Intel Xeon).", "Our DFT code, HSE06 single point with band energies (11 atoms, 64 k-points, bands at 4 k-points): 1.8 min on 16 vCPUs (AMD EPYC).", "Our DFT code, r²SCAN single point with band energies (11 atoms, 72 k-points, bands at 4 k-points): 20 s on 4 vCPUs (Intel Xeon).", "Our DFT code, r²SCAN DFPT Γ-point phonons, permittivity and Born charges with their ground state (11 atoms, 100 k-points, further k-points of its own for the field's response): 2.2 min on 16 vCPUs (Intel Xeon).", "pydefect, finite-size charge corrections, 14 runs: 2 to 4 s each on 4 vCPUs, summing to 41 s.", "Its runs, timed or not, include those on the perfect crystal, and the semilocal search for the defect's structures."]}}